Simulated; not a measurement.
{"formula": "CsMnP2S7", "space_group": "C2", "property": "electric field gradients and quadrupole couplings", "method": {"name": "r²SCAN+rVV10", "program": "dft", "known_error": "In our tests on 74 crystals, none a known magnet or with a U, 83 quadrupole couplings lay typically 10% from the measured ones, but small ones can be far off, and in four salts with nearly degenerate d orbitals Fe's Mössbauer splittings were mostly 1.6 to 3 times too large."}, "notes": ["The gradients are for atoms at rest. Vzz is the tensor's principal value of largest size. A coupling is the size of eQVzz/h, for the isotope's tabulated quadrupole moment Q (Stone, IAEA, INDC(NDS)-0833, 2021). A site's number counts its element's sites in the structure's order.", "The gradients are those of the magnetic state, whose order, uneven filling of the orbitals or slight distortion can give a site a gradient or an asymmetry that the structure's symmetry forbids. Where it makes a site's atoms differ, the largest is given. An NQR line leaves out the hyperfine field of that order, which would split it.", "The remaining notes are on the crystal's structure and ground state.", "r²SCAN+rVV10 can give a metal moments that are too large, or that the real one lacks, and can choose the wrong order."], "caution": "Some of these results are doubtful; see the notes after them.", "structure": {"cell": {"a": 8.637, "b": 9.65, "c": 6.642, "beta": 97.4}, "sites": [["Cs", "2a", 0, 0, 0], ["Mn", "2b", 0, 0.406, 0.5], ["P", "4c", 0.1978, 0.7578, 0.5751], ["S", "2b", 0, 0.8919, 0.5], ["S", "4c", 0.1366, 0.592, 0.7271], ["S", "4c", 0.1569, 0.3812, 0.2355], ["S", "4c", 0.1926, 0.2352, 0.6723]], "relaxed_in": "r²SCAN+rVV10", "starting_structure": "a guess, made by putting other elements into another crystal's structure, and relaxing or resizing it with learned potentials"}, "values": {"sites": {"Cs": {"Vzz_1e21_V_per_m2": 6.79, "asymmetry": 0.76, "isotope": "133Cs", "quadrupole_coupling_size_MHz": 0.563, "highest_NQR_line_MHz": 0.113}, "Mn": {"Vzz_1e21_V_per_m2": 2.34, "asymmetry": 0.13, "Vzz_axis": "towards a neighbouring S", "isotope": "55Mn", "quadrupole_coupling_size_MHz": 18.7, "highest_NQR_line_MHz": 5.58}, "P": {"Vzz_1e21_V_per_m2": 3.29, "asymmetry": 0.63}, "S1": {"Vzz_1e21_V_per_m2": -20.3, "asymmetry": 0.62, "isotope": "33S", "quadrupole_coupling_size_MHz": 34.0, "highest_NQR_line_MHz": 18.0}, "S2": {"Vzz_1e21_V_per_m2": 17.8, "asymmetry": 0.42, "isotope": "33S", "quadrupole_coupling_size_MHz": 29.8, "highest_NQR_line_MHz": 15.3}, "S3": {"Vzz_1e21_V_per_m2": 15.5, "asymmetry": 0.79, "isotope": "33S", "quadrupole_coupling_size_MHz": 25.9, "highest_NQR_line_MHz": 14.3}, "S4": {"Vzz_1e21_V_per_m2": 16.9, "asymmetry": 0.59, "isotope": "33S", "quadrupole_coupling_size_MHz": 28.4, "highest_NQR_line_MHz": 15.0}}}, "ground_state": {"method": "r²SCAN+rVV10", "program": "dft", "energy_above_hull_meV_per_atom": 0, "magnetic_order": "ferromagnetic", "kind_of_order_is_decided_in_this_method": false}, "notes_on_the_results": {"notes": ["By Löwdin's projections, Mn's d orbitals hold 5.34 electrons, and dxy + dx²−y² − (dxz + dyz)/2 − dz² is +0.17, with z along the axis of Vzz. These counts move charge from anions to cations, so they compare only between sites with like neighbours, and to about 0.03 electron. A positive imbalance makes Vzz more positive, but uneven p orbitals, which aren't counted, often outweigh it.", "At Cs, P, S1, S2, S3 and S4, a coarser mesh of k-points may change the gradient by up to a quarter, or by 0.04 × 10²¹ V/m² where it is small.", "The remaining notes are on the crystal's structure and ground state.", "The magnetic order is undecided, since the lowest states are too close to rank with confidence.", "The ground state's bands, in r²SCAN+rVV10, touch or overlap only slightly, and that functional can close a real gap."]}, "run_times": {"this_property": ["r²SCAN+rVV10 single point with electric field gradients, 2 runs (11 atoms, spin-polarised): 90 s (336 k-points) and 2.4 min (768 k-points) on 16 vCPUs (Intel Xeon).", "r²SCAN+rVV10 single point (11 atoms, 384 k-points, spin-polarised): 66 s on 16 vCPUs (Intel Xeon).", "Together these used 80 vCPU-minutes."]}}